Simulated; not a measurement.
{"formula": "SrAuAl4Ge2", "space_group": "R-3m", "property": "Bader charges", "method": {"name": "r²SCAN, with Bader's analysis of the density", "program": "our DFT code", "known_error": "In our tests on over 100 crystals, our DFT code's and VASP's mean charges of an element differed by 0.01 e in the median, and by about 0.3 e at most, in perchlorates, where our DFT code's match a calculation with all the electrons."}, "notes": ["Sites are numbered by element in the order of the structure's list, and are given only where an element's atoms differ by 0.05 e or more.", "A Bader charge is not an oxidation state: in a salt it's usually smaller, and in an alloy it also counts how the atoms share the space.", "Our own script averages the atoms' charges, and gives any maximum of the density on a bond between two like atoms of a non-metal or metalloid to those atoms.", "Electrons between the atoms, as in an electride, count as an atom's unless the density has a maximum there.", "The values leave out spin–orbit coupling."], "structure": {"cell": {"a": 4.213, "c": 33.104}, "sites": [["Sr", "3a", 0, 0, 0], ["Au", "3b", 0, 0, 0.5], ["Al", "6c", 0, 0, 0.1934], ["Al", "6c", 0, 0, 0.4209], ["Ge", "6c", 0, 0, 0.2714]], "relaxed_in": "r²SCAN", "starting_structure": "a calculated one, made by putting other elements into a structure from the Materials Project or the Crystallography Open Database and relaxing it with the learned potential PET-OMat"}, "values": {"mean_charges_e": {"Sr": 1.38, "Au": -3.81, "Al": 1.81, "Ge": -2.4}, "charges_of_unlike_sites_e": {"Al1": 1.86, "Al2": 1.75}, "mean_basin_volumes_Å3": {"Sr": 19.8, "Au": 38.8, "Al": 8.7, "Ge": 38.1}}, "ground_state": {"method": "r²SCAN", "program": "our DFT code", "energy_above_hull_meV_per_atom": 0, "magnetic_order": "none"}, "run_times": {"this_property": ["Our DFT code, r²SCAN single point with Bader charges (8 atoms, 675 k-points): 17 s on 4 vCPUs (AMD EPYC)."]}}